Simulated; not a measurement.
{"series": "Splitting the dimer of B(OtBu)Z2, in the gas", "what_changes": "the ligand Z", "about": "These values are gathered from the members' own records, and the series may have further members that aren't given here. A pair of members is compared in the methods that have both. The methods disagree on it if two put it in opposite orders, each by more than any stated margin, and it's otherwise too close to tell if one is within that margin. Signs are counted likewise. A percentage is null where the mean size is within the margin. Agreement between methods doesn't show that they're right.", "quantities": [{"quantity": "the reaction's enthalpy at 298 K, in kJ/mol", "methods_and_checks": ["Single points, in Gaussian bases, on PBE0-D3(BJ) structures, with shared vibrational and spin–orbit terms. CCSD(T) is in a triple-zeta basis, with MP2's correction to quadruple zeta. A member may never have been made. The check that follows covers only the members that are marked as within it. On 20 measured enthalpies of splitting dimers (halides of Li, Na, K, Al, Ga, In, Sn and Fe, and Al2Me6), ωB97M-V is off by a mean of 5 kJ/mol (3.1%), and passes the marks that were set beforehand."], "members": [{"member": "BH2(OtBu) (Z = H)", "note": "The dimer is bridged by 2 OtBu.", "ωB97M-V": 50.4, "PBE0-D3(BJ)": 56.1, "r²SCAN-D4": 49.6, "ωB97M(2)": 47.2, "CCSD(T)": 49.3}, {"member": "BMe2(OtBu) (Z = Me)", "note": "The dimer is bridged by 2 OtBu.", "ωB97M-V": 27.1, "PBE0-D3(BJ)": 19.9, "r²SCAN-D4": 14.1, "ωB97M(2)": 21.4, "CCSD(T)": 26.5}, {"member": "BCl2(OtBu) (Z = Cl)", "note": "The dimer is bridged by 2 OtBu.", "ωB97M-V": 53.5, "PBE0-D3(BJ)": 45.5, "r²SCAN-D4": 36.4, "ωB97M(2)": 48.2, "CCSD(T)": 49.4}], "agreement": {"margin": 4.0, "all methods": {"on_each_member's_sign": {"agree": 3, "disagree": 0}, "on_each_pair's_order": {"agree": 2, "disagree": 0, "too_close_to_tell": 1}}, "PBE0-D3(BJ) against ωB97M-V": {"on_each_member's_sign": {"agree": 3, "disagree": 0}, "on_each_pair's_order": {"agree": 2, "disagree": 0, "too_close_to_tell": 1}, "mean_difference": -3.17, "mean_absolute_difference_as_percent_of_the_mean_size": 16.0, "mean_absolute_difference_in_changes_between_members_as_percent_of_their_mean_size": 51.9}, "r²SCAN-D4 against ωB97M-V": {"on_each_member's_sign": {"agree": 3, "disagree": 0}, "on_each_pair's_order": {"agree": 2, "disagree": 0, "too_close_to_tell": 1}, "mean_difference": -10.3, "mean_absolute_difference_as_percent_of_the_mean_size": 23.6, "mean_absolute_difference_in_changes_between_members_as_percent_of_their_mean_size": 61.7}, "ωB97M(2) against ωB97M-V": {"on_each_member's_sign": {"agree": 3, "disagree": 0}, "on_each_pair's_order": {"agree": 2, "disagree": 0, "too_close_to_tell": 1}, "mean_difference": -4.73, "mean_absolute_difference_as_percent_of_the_mean_size": 10.8, "mean_absolute_difference_in_changes_between_members_as_percent_of_their_mean_size": 9.5}, "CCSD(T) against ωB97M-V": {"on_each_member's_sign": {"agree": 3, "disagree": 0}, "on_each_pair's_order": {"agree": 2, "disagree": 0, "too_close_to_tell": 1}, "mean_difference": -1.93, "mean_absolute_difference_as_percent_of_the_mean_size": 4.4, "mean_absolute_difference_in_changes_between_members_as_percent_of_their_mean_size": 13.3}}}]}